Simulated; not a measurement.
{"formula": "Ta4ZnAlC2", "space_group": "P-6m2", "property": "plasma frequency and Fermi velocity", "method": {"name": "r²SCAN", "program": "The DFT code and BoltzTraP2 26.3.1", "known_error": "In our tests on 28 metals, its plasma frequencies missed the measured ones by 13% in the median and were mostly too high, most of all in the magnets Fe and FeSn, at 1.7 and 2.6 times the measured."}, "notes": ["BoltzTraP2 interpolated the bands from 1014 irreducible k-points. The sums over the Fermi surface are at 300 K, without spin–orbit coupling. The plasma frequency is Drude's, unscreened. All electrons are taken to have one mean free path λ, which isn't calculated. Correlations that make electrons heavier are left out."], "values": {"plasma_frequency_eV": 3.79, "rms_fermi_velocity_1e5_m_per_s": 4.67, "resistivity_times_mean_free_path_1e-16_ohm_m2": 17.3, "lowest_plasma_frequency_eV": 2.76, "highest_plasma_frequency_eV": 4.21, "resistivity_times_mean_free_path_along_best_axis_1e-16_ohm_m2": 14.5, "resistivity_times_mean_free_path_along_worst_axis_1e-16_ohm_m2": 28.1}, "structure": {"cell": {"a": 3.095, "c": 13.777}, "sites": [["Ta", "2g", 0, 0, 0.338], ["Ta", "2h", "1/3", "2/3", 0.1593], ["Zn", "1a", 0, 0, 0], ["Al", "1d", "1/3", "2/3", 0.5], ["C", "2i", "2/3", "1/3", 0.2472]], "relaxed_in": "r²SCAN", "starting_structure": "a calculated one from the Open Quantum Materials Database"}, "ground_state": {"method": "r²SCAN", "program": "dft", "energy_above_hull_meV_per_atom": 62, "magnetic_order": "none"}, "notes_on_the_results": {"notes": ["The plasma frequency is 4.21 eV in the ab plane and 2.76 along c, with a root mean square of 3.79. On their own k-mesh, these sums have 0.36 states per eV and atom at the Fermi level.", "The resistivity times λ is 14.5 × 10⁻¹⁶ Ω m² in the ab plane and 28.1 along c, with a harmonic mean of 17.3."]}, "run_times": {"this_property": ["r²SCAN single point with band energies, 2 runs (8 atoms, 507 k-points): 14 s (bands at 81 k-points) and 19 s (bands at 144 k-points) on 4 vCPUs (AMD EPYC).", "r²SCAN single point with band energies, 5 runs (8 atoms, 507 k-points): from 9 s (bands at 364 k-points) to 16 s (bands at 1,014 k-points) on 16 vCPUs (AMD EPYC), summing to 64 s.", "BoltzTraP2, band interpolation and Boltzmann transport, 4 runs (8 atoms, 5 bands): from 7 s (144 irreducible k-points) to 17 s (1,014 irreducible k-points) on 4 vCPUs (AMD EPYC), summing to 41 s.", "Together these used 22 vCPU-minutes."]}}